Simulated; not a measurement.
{"formula": "Li8NbO6", "space_group": "P-1", "property": "band gap and magnetic moments under pressure", "method": {"name": "r²SCAN, from cells of slightly less and more volume with the shape and atoms relaxed, at 0 K", "program": "dft", "known_error": "In our tests of r²SCAN on nine mostly stiff crystals without moments, the gap's dE/d ln V was on average 1.0 eV from the measured one and its dE/dP 7 meV per GPa, though a soft crystal's error per GPa can be many times that, and those tests say nothing of a magnet's slopes."}, "notes": ["The remaining notes are on the crystal's structure and ground state.", "r²SCAN can choose the wrong magnetic order, or give one to a crystal that really has none."], "caution": "Some of these results are doubtful; see the notes after them.", "values": {"gap_slope_with_pressure_meV_per_GPa": -12.5, "gap_slope_with_log_volume_eV": 1.3, "least_direct_gap_slope_with_log_volume_eV": 0.88, "log_moment_slope_with_log_volume": 0.22, "hydrostatic_bulk_modulus_GPa": 105}, "structure": {"cell": {"a": 5.332, "b": 5.453, "c": 5.923, "alpha": 91.19, "beta": 115.77, "gamma": 118.99}, "sites": [["Li", "2i", 0.1283, 0.2356, 0.637], ["Li", "2i", 0.263, 0.496, 0.3671], ["Li", "2i", 0.2999, 0.6317, 0.9748], ["Li", "2i", 0.4117, 0.8973, 0.6461], ["Nb", "1a", 0, 0, 0], ["O", "2i", 0.1298, 0.9057, 0.754], ["O", "2i", 0.1564, 0.7628, 0.2437], ["O", "2i", 0.4812, 0.3912, 0.2403]], "relaxed_in": "r²SCAN", "starting_structure": "a calculated one from the Materials Project"}, "ground_state": {"method": "r²SCAN", "program": "dft", "energy_above_hull_meV_per_atom": 57, "band_gap_eV": 0.7, "magnetic_order": "antiferromagnetic"}, "notes_on_the_results": {"notes": ["With 2% less and more volume (steps of 0.02 in ln V), and the shape and atoms relaxed, in the same magnetic order, the pressure changes by +2.18 and −2.00 GPa, which is a bulk modulus of 105 GPa. Each 1% of volume changes a by 0.31%, b by 0.34% and c by 0.29%, and the angles too.", "The r²SCAN gap changes by −25 meV when squeezed and by +27 meV when stretched, so dE/d ln V is 1.30 eV and dE/dP is −12.5 meV per GPa.", "The least direct gap changes by −18 meV when squeezed and by +17 meV when stretched, so its dE/d ln V is 0.88 eV and its dE/dP is −8.4 meV per GPa.", "The integral of the spin density's size, which is 0.07 μB per atom, changes by −0.44% when squeezed and by +0.45% when stretched, so d ln m/d ln V is 0.22.", "A slope of under 1 eV in the volume is within the method's error, so even its sign is unsure.", "The remaining notes are on the crystal's structure and ground state.", "Without a U, the gap in r²SCAN of a compound with moments on an open d shell can be several times too narrow."]}, "run_times": {"this_property": ["r²SCAN relaxation in a fixed cell, 9 runs (30 atoms, 168 k-points, spin-polarised): from 27 s (2 steps) to 59 s (6 steps) on 16 vCPUs (AMD EPYC), summing to 6.8 min.", "r²SCAN single point with band energies, 3 runs (30 atoms, 168 k-points, bands at 65 k-points, spin-polarised): 24 to 32 s each on 16 vCPUs (AMD EPYC), summing to 83 s.", "Together these used 2.2 vCPU-hours."]}}